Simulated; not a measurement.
{"formula": "Zn2GeAs4", "space_group": "Pnma", "property": "refractive index and optical absorption", "method": {"name": "r²SCAN by independent particles, moved to HSE06's gap, without excitons, local fields, phonons or spin–orbit coupling", "program": "dft", "known_error": "In our tests on 54 crystals with direct gaps over 1.2 eV, it missed the refractive index measured below the gap by 3% on average, while Abbe numbers were about a quarter too high, and absorption near the edge was often only half the measured."}, "notes": ["Local fields, which are strong in a molecule or a molecular ion, would lower the index most along its bonds, and can halve the birefringence.", "Coordinates of k are in the reciprocal axes of the conventional cell."], "caution": "Some of these results are doubtful; see the notes after them.", "values": {"refractive_index_at_long_wavelengths": 3.6, "electronic_permittivity": 12.9, "refractive_index_at_589_nm": 4.25, "refractive_index_at_589_nm_by_polarisation": {"along a": 4.49, "along b": 3.89, "along c": 4.35}, "birefringence_at_long_wavelengths": 0.03, "birefringence_at_589_nm": 0.594, "abbe_number": null, "onset_of_direct_absorption_at_1_per_μm_eV": 1.37, "onset_above_band_gap_eV": 0.4, "onset_of_direct_absorption_at_10_per_μm_eV": 2.0, "direct_absorption_at_589_nm_per_μm": 12, "efficiency_of_an_ideal_solar_cell_0.5_μm_thick_by_direct_absorption_percent": 20.9}, "structure": {"cell": {"a": 6.918, "b": 7.42, "c": 11.838}, "sites": [["Zn", "8d", 0.0913, 0.012, 0.1257], ["Ge", "4c", 0.4172, 0.25, 0.9149], ["As", "4c", 0.0761, 0.25, 0.9711], ["As", "4c", 0.1104, 0.25, 0.4124], ["As", "8d", 0.0613, 0.5079, 0.6844]], "relaxed_in": "r²SCAN", "starting_structure": "a guess, made by putting other elements into another crystal's structure, and relaxing or resizing it with learned potentials"}, "ground_state": {"method": "r²SCAN", "program": "dft", "energy_above_hull_meV_per_atom": 59, "magnetic_order": "none"}, "notes_on_the_results": {"notes": ["Every transition is moved up by 0.38 eV, which makes the least direct gap 1.32 eV, as in HSE06. The band gap in HSE06 is 0.97 eV, and without phonons nothing is absorbed between the two.", "The transition across r²SCAN's least direct gap, at a point near k = (0, 0.2, 0), is weak: its Kane energy 2|p|²/m is 0.24 eV, as a mean over polarisations (0.00 along a, 0.72 along b and 0.00 along c). The first transition at that point whose mean Kane energy is 1 eV or more lies 1.10 eV higher.", "Some polarisation reaches 1 per μm at 1.35 eV, and at 1.61 eV all of them do, a spread of 0.26 eV. By axis, it is first reached at 1.61 eV along a, 1.35 eV along b and 1.36 eV along c.", "Up to 8 eV, the mean ε₂, smoothed, has a peak of 20 at 3.9 eV.", "Light of 589 nm lies above the direct gap, so the index there is the real part of a complex one, which we haven't tested and which can change fast with the wavelength. The mean index rises by 0.3063 from 656 to 486 nm, for an Abbe number of 10.6, which doesn't count, since the crystal absorbs at or near those wavelengths.", "Sunlight (AM1.5G) offers 50.2 mA/cm² above the band gap of 0.97 eV, of which a film 500 nm thick on a mirror, with no reflection at its front, absorbs 34.0 by direct transitions. With only the radiative loss of a perfect absorber with that gap, a film's efficiency would be 20.9%. With so indirect a gap a real film also absorbs with a phonon's help, as silicon does, and could be far more efficient.", "The onsets share the error of HSE06's gap. In our tests on 27 semiconductors to which it gave under 1 eV, HSE06 missed the measured gap by 0.2 eV on average.", "The remaining notes are on the crystal's structure and ground state.", "At its size, the gap in r²SCAN is typically 20 to 40% too narrow, by our tests, and can be under half the real one."]}, "run_times": {"this_property": ["HSE06 single point with band energies (28 atoms, 24 k-points, bands at 7 k-points): 93 s on 32 vCPUs (AMD EPYC).", "r²SCAN single point with independent-particle optics, 2 runs (28 atoms, 75 k-points): 47 s (1 k-point for the optics, 40 empty bands) and 14 min (114 empty bands) on 16 vCPUs (AMD EPYC).", "Together these used 4.9 vCPU-hours."]}}